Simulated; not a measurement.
{"formula": "Cs2(N3)Br", "space_group": "P4/mbm", "property": "Seebeck coefficient against doping and temperature", "of": {"carriers": "holes"}, "method": {"name": "Boltzmann equation at a constant relaxation time, on r²SCAN's bands with spin–orbit coupling and without rVV10", "program": "The DFT code and BoltzTraP2 26.3.1", "known_error": "In our only tests with gaps over 1 eV in r²SCAN, on three oxides and TiCoSb, whose gaps reach 2.2 eV, it fell short of all 14 measured coefficients, typically by a third. Our checks add no k-points between the lines that a note describes, so a value can occasionally be off by several times what they show, above all where many bands cross near an edge, as in a supercell."}, "notes": ["Each mass is that of one parabolic band with as many holes and the same conductivity or Seebeck coefficient.", "While one sign of carrier conducts, the coefficient depends on how the relaxation time changes with energy, and not on its length. The second set of values has scattering in proportion to the density of states, which in doped crystals missed measurements by more, nearly always falling short, and sometimes had the wrong sign.", "The highest power factor is sought among the dopings of 10¹⁷ to 10²¹ per cm³ that give the coefficient the carriers' own sign, and leave the Fermi level within 0.5 eV of the gap.", "Doping only moves the Fermi level in the static crystal's bands, which is crude at 10²¹ per cm³. Phonon drag and polarons are left out, and whether the crystal can be so doped or so heated isn't calculated.", "The remaining notes are on the crystal's structure and ground state.", "r²SCAN makes azides too stable beside N₂. So an azide can seem stable though the real one would release energy by giving off N₂.", "The gap in r²SCAN+rVV10 is typically 20 to 30% too narrow, by our tests."], "caution": "Some of these results are doubtful; see the notes after them.", "structure": {"cell": {"a": 6.266, "c": 8.15}, "sites": [["Cs", "4e", 0, 0, 0.2462], ["N", "2c", 0, 0.5, 0.5], ["N", "4h", 0.1329, 0.6329, 0.5], ["Br", "2d", 0, 0.5, 0]], "relaxed_in": "r²SCAN+rVV10", "starting_structure": "a calculated one from the Materials Cloud three-dimensional crystals database, as copied in the data set Massive Atomic Diversity"}, "values": {"net_doping_per_cm3": [1e+18, 1e+19, 1e+20, 1e+21], "seebeck_coefficient_microvolt_per_K": {"300 K": [668, 469, 271, 83], "600 K": [731, 532, 334, 142], "900 K": [773, 574, 376, 181]}, "seebeck_coefficient_with_scattering_by_density_of_states_microvolt_per_K": {"300 K": [658, 460, 261, 65], "600 K": [705, 507, 308, 106], "900 K": [740, 542, 343, 143]}, "seebeck_coefficient_by_axis_microvolt_per_K": {"a": {"300 K": [668, 469, 271, 83], "600 K": [730, 532, 334, 141], "900 K": [772, 574, 375, 180]}, "c": {"300 K": [719, 521, 323, 154], "600 K": [856, 657, 460, 270], "900 K": [895, 696, 498, 298]}}, "conductivity_over_relaxation_time_1e18_per_ohm_m_s": {"300 K": [0.0072, 0.072, 0.72, 6.5], "600 K": [0.0059, 0.059, 0.59, 5.1], "900 K": [0.0042, 0.042, 0.42, 3.7]}, "conductivity_over_relaxation_time_by_axis_1e18_per_ohm_m_s": {"a": {"300 K": [0.011, 0.11, 1.1, 9.7], "600 K": [0.0089, 0.089, 0.88, 7.7], "900 K": [0.0063, 0.063, 0.62, 5.5]}, "c": {"300 K": [3.6e-05, 0.00036, 0.0037, 0.05], "600 K": [6e-05, 0.0006, 0.0061, 0.075], "900 K": [7.8e-05, 0.00078, 0.0079, 0.085]}}, "fermi_level_below_the_valence_band_top_eV": {"300 K": [-0.15, -0.09, -0.03, 0.07], "600 K": [-0.34, -0.22, -0.1, 0.04], "900 K": [-0.56, -0.39, -0.21, -0.01]}, "conductivity_mass_in_electron_masses": {"300 K": [3.9, 3.9, 3.9, 4.3], "600 K": [4.7, 4.7, 4.8, 5.5], "900 K": [6.7, 6.7, 6.7, 7.7]}, "seebeck_mass_in_electron_masses": {"300 K": [3.9, 3.8, 3.7, 2.9], "600 K": [3.1, 3.1, 3.1, 2.8], "900 K": [2.9, 2.9, 2.9, 2.7]}, "highest_power_factor_over_relaxation_time_1e10_W_per_m_K2_s": {"300 K": 6.7, "600 K": 11, "900 K": 12}, "doping_at_that_power_factor_per_cm3": {"300 K": 3e+20, "600 K": 6e+20, "900 K": 9e+20}, "seebeck_coefficient_at_that_power_factor_microvolt_per_K": {"300 K": 173, "600 K": 182, "900 K": 191}, "gap_of_these_bands_eV": 4.49}, "ground_state": {"method": "r²SCAN+rVV10", "program": "dft", "energy_above_hull_meV_per_atom": 0, "magnetic_order": "none"}, "notes_on_the_results": {"notes": ["The bands have a gap of 4.49 eV, against a gap of 4.49 eV without spin–orbit coupling.", "Within 0.3 eV of their top, the valence bands have maxima at Z (one valley), at Z (one valley, 0.18 eV lower), at Z (one valley, 0.23 eV lower) and at R (2 valleys, 0.29 eV lower). Valleys with a barrier of under 15 meV between them count as one. Where two bands cross, the interpolation can make the crossing look like a valley.", "The sums count the calculated bands' states within 1.2 eV of the band edges, with BoltzTraP2's limit on the Fermi function's argument (fd._FD_XMAX) set to 60. For the second set, our script finds the mean squared velocity at each energy in bins of 0.005 meV, on up to eight randomly shifted k-meshes.", "BoltzTraP2 interpolated the bands from 192 k-points that symmetry leaves distinct, and misses further points near the edges by about 1 meV. The crystal's lattice planes lie up to 8.1 Å apart, so each k-point near a band edge was put on a line of 12 across the zone, at right angles to those planes. As a check, the sums were repeated with lines of half as many, and with a Fourier series that is smoother from one line to the next, each time with other random shifts. That changes the given tables of Seebeck coefficients and conductivities by 2% or less, with a coefficient's size taken as at least 86 μV/K and at most 500.", "The values without an axis are for grains of all orientations side by side. It can conduct under 5% as well along c as it does at best, so the coefficient there is of little use."]}, "run_times": {"this_property": ["r²SCAN single point, 2 runs (12 atoms): 7 s (36 k-points) and 8 s (108 k-points) on 4 vCPUs (AMD EPYC).", "r²SCAN single point with band energies (12 atoms, 36 k-points, bands at 65 k-points): 6 s on 16 vCPUs (AMD EPYC).", "r²SCAN single point with band energies (12 atoms, 36 k-points, bands at 17 k-points): 7 s on 4 vCPUs (AMD EPYC).", "r²SCAN+SOC single point with band energies, 3 runs (12 atoms, 36 k-points): from 8 s (bands at 19 k-points) to 12 s (bands at 52 k-points) on 16 vCPUs (AMD EPYC), summing to 29 s.", "r²SCAN+SOC single point with band energies (12 atoms, 36 k-points, bands at 131 k-points): 3.6 min on 16 vCPUs (Intel Xeon).", "BoltzTraP2, band interpolation and Boltzmann transport, 3 runs (12 atoms, 16 bands): from 19 s (192 irreducible k-points) to 25 s (130 irreducible k-points) on 4 vCPUs (AMD EPYC), summing to 69 s.", "BoltzTraP2, band interpolation and search for valleys (12 atoms, 16 bands, 67 irreducible k-points): 2 s on 4 vCPUs (AMD EPYC).", "Together these used 73 vCPU-minutes."]}}